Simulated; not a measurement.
{"formula": "C3H5BrN2O", "space_group": "P2_1/c", "property": "Bader charges", "method": {"name": "r²SCAN+rVV10, with Bader's analysis of the density", "program": "our DFT code", "known_error": "In our tests on over 100 crystals, our DFT code's and VASP's mean charges of an element differed by 0.01 e in the median, and by about 0.3 e at most, in perchlorates, where our DFT code's match a calculation with all the electrons."}, "notes": ["Sites are numbered by element in the order of the structure's list, and are given only where an element's atoms differ by 0.05 e or more.", "A Bader charge is not an oxidation state: in a salt it's usually smaller, and in an alloy it also counts how the atoms share the space.", "Our own script averages the atoms' charges, and gives any maximum of the density on a bond between two like atoms of a non-metal or metalloid to those atoms.", "The remaining notes are on the crystal's structure and ground state.", "In a crystal of molecules, the gap in r²SCAN+rVV10 was typically 35 to 45% narrower than by G₀W₀ in our tests."], "structure": {"cell": {"a": 4.311, "b": 10.911, "c": 11.714, "beta": 107.92}, "sites": [["C", "4e", 0.1081, 0.077, 0.2088], ["C", "4e", 0.2044, 0.5496, 0.8653], ["C", "4e", 0.352, 0.5955, 0.7869], ["H", "4e", 0.0181, 0.1988, 0.4008], ["H", "4e", 0.0097, 0.1512, 0.1476], ["H", "4e", 0.1941, 0.5813, 0.9512], ["H", "4e", 0.364, 0.529, 0.6183], ["H", "4e", 0.4911, 0.678, 0.7904], ["O", "4e", 0.1323, 0.6295, 0.1401], ["N", "4e", 0.0553, 0.0568, 0.3135], ["N", "4e", 0.2907, 0.5155, 0.6927], ["Br", "4e", 0.3947, 0.1815, 0.9778]], "relaxed_in": "r²SCAN+rVV10", "starting_structure": "a measured one from the Crystallography Open Database"}, "values": {"mean_charges_e": {"C": 0.64, "H": 0.33, "O": -0.72, "N": -1.06, "Br": -0.73}, "charges_of_unlike_sites_e": {"C1": 1.09, "C2": 0.37, "C3": 0.45, "H1": 0.6, "H2": 0.21, "H3": 0.18, "H4": 0.52, "H5": 0.16, "N1": -0.78, "N2": -1.34}, "mean_basin_volumes_Å3": {"C": 10.4, "H": 4.4, "O": 15.4, "N": 11.4, "Br": 40.0}}, "ground_state": {"method": "r²SCAN+rVV10", "program": "our DFT code", "energy_above_hull_meV_per_atom": 344, "magnetic_order": "none"}, "run_times": {"this_property": ["Our DFT code, r²SCAN+rVV10 single point with Bader charges (48 atoms, 84 k-points): 32 s on 16 vCPUs (AMD EPYC)."]}}